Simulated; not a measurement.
{"formula": "YFeC2", "space_group": "Amm2", "property": "magnetic ground state among collinear orders", "method": {"name": "r²SCAN", "program": "dft", "known_error": "On metals of V to Ni other than oxides and halides in our tests, it told rightly whether a magnet has a net moment or is an antiferromagnet in 82 of 96, made strong magnets' net moments 14% too large on average, and gave moments to 13 of 22 that have no magnetic order. Its competing phases and elements may have used any of our builds. Put on one zero, their energies agreed within 0.13 meV per atom in nine of ten, but about one magnetic run in fifty ended in another state."}, "notes": ["The moments are spins alone, and a site's is that within a sphere whose radius is about 0.4 of its atom's shortest bond.", "r²SCAN puts the magnetic metals Cr, Fe and Co too low in energy beside many of their compounds, so one that has been made can seem unstable, most of all where that element is among its competing phases.", "Plain r²SCAN's moments in the antiferromagnetic metals that we tested were about right where the measured ones are large, but 1 to 2 μB too high where those are about 2 μB or less. Plain r²SCAN also gives moments, small or large, to many metals that have no magnetic order."], "caution": "Some of these results are doubtful; see the notes after them.", "values": {"magnetic_order": "antiferromagnetic", "kind_of_order_is_decided_in_this_method": true, "net_moment_μB_per_formula_unit": 0.0, "site_moments_μB": {"Fe": [1.8, -1.8]}, "list_of_orders": [{"order": "spins opposed in all of the Fe–Fe pairs at 3.63 Å, all at 3.75 Å, none at 4.54 Å and none at 5.97 Å", "energy_meV_per_magnetic_atom": -6.2}, {"order": "parallel spins", "energy_meV_per_magnetic_atom": 0}, {"order": "spins opposed in half of the Fe–Fe pairs at 3.63 Å, all at 3.75 Å, none at 4.54 Å and none at 5.97 Å", "energy_meV_per_magnetic_atom": 13.9}, {"order": "spins opposed in all of the Fe–Fe pairs at 3.63 Å, half at 3.75 Å, all at 4.54 Å and all at 5.97 Å", "energy_meV_per_magnetic_atom": 14.8}, {"order": "the ground state's order (spins opposed in all of the Fe–Fe pairs at 3.63 Å, half at 3.75 Å, all at 4.54 Å and none at 5.97 Å)", "energy_meV_per_magnetic_atom": 26}]}, "structure": {"cell": {"a": 3.745, "b": 4.521, "c": 5.886}, "sites": [["Y", "2a", 0, 0, 0], ["Fe", "2b", 0.5, 0, 0.4066], ["C", "4e", 0.5, 0.1562, 0.7169]], "relaxed_in": "r²SCAN", "starting_structure": "a calculated one from the Open Quantum Materials Database"}, "ground_state": {"method": "r²SCAN", "program": "dft", "energy_above_hull_meV_per_atom": 28}, "notes_on_the_results": {"notes": ["By their coarse meshes of k-points, the list's energies can be several meV off.", "Spins are opposed in half of the Fe–Fe pairs at 3.71 Å and in all at 3.74 Å. The spins form (110) layers 1.4 Å apart, two up and two down.", "This is the lowest state found from 15 collinear starts. The list's distances and energies, per Fe, are from rougher runs with fewer k-points, on the structure relaxed from parallel spins. With the two compared states relaxed and with the full k-points, this state lies 29 meV per Fe below parallel spins. The order that is lowest in the list ends 6.0 meV per Fe above this one. The list leaves out further states, from +17.9 up.", "In its magnetic order, a distortion shifts atoms by up to 0.03 Å, which is averaged out in the structure that is given."]}}